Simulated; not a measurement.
{"formula": "BiGaV2S6", "space_group": "P2_1/m", "property": "band gap", "method": {"name": "HSE06, without phonons or spin–orbit coupling, but for the values that name the coupling", "program": "dft", "known_error": "In our tests on 44 magnetic insulators of 3d metals, HSE06 missed the measured gap, mostly an edge of absorption, by 0.7 eV on average, and was usually too wide."}, "notes": ["Whether the gap is direct is judged in the zone of the magnetic cell, which is twice as large as the crystal's primitive cell and folds its bands.", "HSE06 can open a false gap in a magnetic chalcogenide, pnictide or intermetallic compound of V, Cr, Fe, Co or Ni that is really a metal, or make a real gap far too wide: in one of our tests three times the measured one.", "That is with the moments along c, and is only an estimate, since a magnet's band edges may be other states in the two methods.", "The remaining notes are on the crystal's structure and ground state.", "r²SCAN+rVV10 can choose the wrong magnetic order, or give one to a crystal that really has none."], "caution": "The crystal's structure or ground state is in some doubt; see the notes after the results.", "structure": {"cell": {"a": 10.859, "b": 3.637, "c": 11.417, "beta": 114.87}, "sites": [["Bi", "2e", 0.0773, 0.25, 0.3565], ["Ga", "2e", 0.658, 0.25, 0.895], ["V", "2e", 0.2509, 0.25, 0.7668], ["V", "2e", 0.4633, 0.25, 0.3785], ["S", "2e", 0.0495, 0.25, 0.8152], ["S", "2e", 0.25, 0.25, 0.1589], ["S", "2e", 0.4513, 0.25, 0.7155], ["S", "2e", 0.6539, 0.25, 0.5696], ["S", "2e", 0.6451, 0.25, 0.0859], ["S", "2e", 0.8537, 0.25, 0.3943]], "relaxed_in": "r²SCAN+rVV10", "starting_structure": "a calculated one from the Open Quantum Materials Database"}, "values": {"band_gap_eV": 1.67, "gap_type": "direct", "least_direct_gap_eV": 1.67, "band_gap_with_spin_orbit_eV": 1.63}, "ground_state": {"method": "r²SCAN+rVV10", "program": "dft", "energy_above_hull_meV_per_atom": 38, "band_gap_eV": 0.3, "band_gap_with_spin_orbit_eV": 0.26, "magnetic_order": "antiferromagnetic"}, "notes_on_the_results": {"notes": ["HSE06 was started in more than one way, since it can stay in whichever state of an open shell it begins with.", "The run that is given began from a filling of the orbitals that a search in PBEsol+U had found, with a U on the d or f orbitals in its semilocal first stage alone.", "It ends 2.6 meV per atom below the state that HSE06 reaches from r²SCAN+rVV10's moments alone, on the same structure.", "Its run allowed the orbitals less symmetry than the structure, which wasn't relaxed in that state.", "If they have broken that symmetry, a distortion would probably widen the gap, and an edge may lie at only some of the k-points that the structure makes equivalent.", "The gap with spin–orbit coupling is HSE06's, less the 0.04 eV that the coupling takes from the gap in r²SCAN+rVV10 on this structure.", "The coupling changes the ground state's gap by at most a third, and on average narrows its direct gaps by under a third of the least one, so the bands are taken not to be inverted by it.", "The remaining notes are on the crystal's structure and ground state.", "The ground state's band edges weren't searched for again with spin–orbit coupling, so its gap with that may be too wide."]}, "run_times": {"this_property": ["HSE06 single point with band energies (40 atoms, 10 k-points, bands at 6 k-points, spin-polarised): 1.7 min on 32 vCPUs (AMD EPYC).", "PBEsol+U single point (40 atoms, 6 k-points, spin-polarised): 41 s on 4 vCPUs (Intel Xeon).", "PBEsol+U single point, 5 runs (40 atoms, 6 k-points, spin-polarised): 28 to 45 s each on 16 vCPUs (Intel Xeon), summing to 3.3 min.", "PBEsol+U search for the lowest filling of the orbitals (40 atoms, 6 k-points, spin-polarised, light settings): 10 min on 16 vCPUs (Intel Xeon).", "HSE06 single point with band energies (40 atoms, 10 k-points, bands at 6 k-points, spin-polarised): 18 min on 32 vCPUs (Intel Xeon).", "Together these used 14 vCPU-hours."]}}